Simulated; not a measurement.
{"formula": "Y2Au3Si2", "space_group": "C2/m", "property": "optical response and colour of a metal", "method": {"name": "r²SCAN", "program": "dft", "known_error": "In our tests on 21 metals, its reflectance near 633 nm missed the measured one by 4 percentage points in the median, but by 19 to 28 in copper, TiN and AuAl₂, and in an earlier test by 38 in VN."}, "notes": ["The spectrum is that of independent particles, without local fields or spin–orbit coupling. The free electrons' damping isn't calculated, but taken as 0.1 eV. The transitions between bands are smeared by 0.1 eV, and their lifetimes, which would smooth peaks and dips, are left out.", "A reflectance is a flat surface's at normal incidence, and the colour is that of its mirror reflection in daylight. They and ε are means over polarisations. The film is free-standing and has that mean ε, and the sunlight is AM1.5G. The sphere is far smaller than the wavelength, and a value for a range is a mean over photon energy.", "r²SCAN puts the filled d bands of Au too high, so any transitions from them begin too low, in a true metal by some tenths of an eV.", "The lowest plasmon is taken as the first energy at which ε₁ rises through zero with an ε₂ under 2, or under 5 if that zero is sharp. The strongest peak of energy loss can lie far higher. Over 8 eV ε₁ often grazes zero, so the plasmon can be many eV wide, and another zero could have counted. Its energy hasn't been tested against measurement."], "values": {"unscreened_plasma_energy_of_free_electrons_eV": 3.43, "least_unscreened_plasma_energy_over_polarisations_eV": 2.32, "polarisation_of_plasmon_and_onset": "in the direction in which the crystal conducts best", "lowest_plasmon_eV": 14.74, "interband_onset_eV": null, "reflectance_percent": {"450 nm": 52, "550 nm": 52, "633 nm": 54, "650 nm": 54}, "permittivity_at_633_nm": {"ε1": 6.2, "ε2": 23}, "interband_ε2": {"0.5 eV": 25, "0.75 eV": 21, "1 eV": 19, "1.25 eV": 25, "1.5 eV": 22, "2 eV": 22, "3 eV": 14, "5 eV": 8.1}, "colour_CIELAB": {"L*": 77, "a*": 1, "b*": 0, "C*": 1}, "sunlight_absorbed_by_an_opaque_piece_percent": 47, "daylight_through_a_10_nm_film_percent": 21, "width_of_hyperbolic_range_eV": 0.0, "absorption_of_a_small_sphere_in_water_um2_per_um3": {"400 to 700 nm": 13, "700 to 1350 nm": 4.1}, "mean_interband_ε2_from_800_to_2500_nm": 22}, "structure": {"cell": {"a": 10.317, "b": 4.027, "c": 7.196, "beta": 115.33}, "sites": [["Y", "4i", 0.3604, 0, 0.2241], ["Au", "2a", 0, 0, 0], ["Au", "4i", 0.1223, 0, 0.4454], ["Si", "4i", 0.353, 0, 0.8]], "relaxed_in": "r²SCAN", "starting_structure": "a calculated one from the Alexandria database"}, "ground_state": {"method": "r²SCAN", "program": "dft", "energy_above_hull_meV_per_atom": 113, "magnetic_order": "none"}, "notes_on_the_results": {"notes": ["The free electrons' plasma energy is 3.43 eV (4.0 along b, 3.7 at 52° from c and 2.3 at 27° from a). The plasmon is given for light polarised in the direction in which the crystal conducts best. That polarisation's ε₁ first rises through zero at 0.84 eV, but with an ε₂ of 18 that is too damped to count as a plasmon. The lowest zero that is sharp, or has little loss, is the plasmon at 14.74 eV.", "Up to 8 eV, the mean ε₂ of the transitions between bands has a local peak of 25 at 1.3 eV. For light polarised in the direction in which the crystal conducts best, the ε₂ of the transitions between bands is already over 1 at 0.3 eV, the lowest energy that is looked at, so no onset is given. A clear window, in which it stays under 1 just above the plasmon, is looked for only where the plasmon lies under 5 eV.", "At 633 nm, by axis, ε is −1.5 + 20i at 37° from a, 4.7 + 24i along b and 15 + 24i at 12° from c. Depending on the polarisation, the reflectance runs from 52 to 55%, a contrast of 3 points.", "The absorption of a small sphere of it in water has no strong, clear peak between 0.5 and 5 eV, but rises to 63 μm² per μm³ by 5 eV. The sphere's plasmon needs ε₁ near −3.5 and a small ε₂.", "From 2.54 eV to 4.44 eV, ε₁ is negative for one polarisation and positive for another, and that is the widest of several such stretches. But to count as hyperbolic it has to be larger in size than ε₂ in both, and no such range is 0.05 eV wide. Within that stretch it comes nearest at 4.00 eV, where ε is −4.0 + 11i perpendicular to the ab plane and 1.5 + 10i along b."]}, "run_times": {"this_property": ["r²SCAN single point with independent-particle optics (7 atoms, 450 k-points, 95 bands, k·p interpolation between the k-points): 50 s on 4 vCPUs (AMD EPYC)."]}}